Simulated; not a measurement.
{"material": "amorphous Sb₃₀Te₇₀", "family": "selector and phase-change alloys", "design": {"base": "Te", "second": "Sb", "second_percent": 30, "third": null, "third_percent": 0, "fourth": null, "fourth_percent": 0}, "nominal_atomic_percent": {"Sb": 30.0, "Te": 70.0}, "method": "One cell of this glass, which learned potentials quenched from the melt and DFT then relaxed. One cell's values scatter about the glass's. The melts were cooled under a load, which was chosen to bring six trial glasses near their measured densities. So fast a quench leaves more disorder than a real glass has, and the composition may really crystallise or unmix. The cells were relaxed in r²SCAN+rVV10 at one k-point, without spin, first by VASP and then more tightly by our DFT code, which moved this cell's atoms by up to 0.77 Å. The density, the neighbours, the spectrum and HSE06's levels are our DFT code's, of the cells as it left them. The moduli, the formation energy and any dielectric constant are VASP's, of the cells as VASP had left them. A cell counts as relaxed if no force is over 0.15 eV/Å. A learned potential proposes how the ions follow a strain or a field, and directions in which it slides are pinned. That can leave one cell's modulus a fifth too high. The moduli are Voigt's averages, an upper bound. Neighbours are counted within 0.4 Å of the sum of their covalent radii but not across four-membered rings, and their means are over the atoms. The mean bond length averages each kind of bond's median. The formation energy is from the elements' crystals and molecules, whose runs had their own cutoff and k-meshes, with no correction. The electrons' responses are plain r²SCAN's. The spectrum is our DFT code's, of independent electrons on a 2×2×2 mesh, with the empty bands raised by HSE06's shift. Tauc's line is fitted where α is 100,000 to 400,000 per cm. The index is at 1550 nm, from that spectrum alone. The index leaves out the defects' absorption, below the Tauc gap or under 0.25 eV in r²SCAN. From that cut up to the foot of the range of Tauc's fit, or to 0.2 eV above the cut if that is higher, ε₂ is capped by a curve of Tauc's form, (1 − cut/E)², which is scaled to meet the spectrum there, so that ε₂ falls to zero with no step. That shape is a choice. The cut, and the share of ε₂ that the cap keeps, are the whole glass's. A nearly gapless cell's index can be a fifth from the others'. In plain r²SCAN this cell's gap is 0.32 eV at Γ, but 0.09 eV on the spectrum's mesh, so a gap at Γ overstates its band gap.", "check_against_measurements": {"summary": "Against measurements on chalcogenide films and glasses, this method's mean error, and its root-mean-square error in a change, were: density 3% low and 4% (32 cases, and 1 with no value); Young's modulus 14% low and 20% (32 cases); index 7% high and 11% (18 cases); dielectric constant κ 4% high and 24% (8 cases, and 2 with no value); Tauc gap 22% low and 29% (27 cases). Over amorphous materials of all sorts, they were 1% high and 2% for 50 bond lengths, and 1% high and 13% for 53 coordination numbers. Between like materials the Tauc gap did no better than predicting no change. There were too few cases to judge dielectric constant κ. No formation energy or thermal conductivity was compared. The check didn't have the cap on the spectrum, or our DFT code's relaxation, spectra and levels, so the errors with those are untested.", "properties": {"density": {"bar": "met", "least_change_taken_as_resolved": "10%"}, "Young's modulus": {"bar": "missed, with an error in a change of 20%, against a bar of 13% and 44% for predicting no change", "least_change_taken_as_resolved": "22%"}, "refractive index": {"bar": "missed, with an error in a change of 11%, against a bar of 3.5% and 22% for predicting no change", "least_change_taken_as_resolved": "13%"}, "mean bond length": {"bar": "missed, with an error in a change of 2.7% among films, against a bar of 2% and 22% for predicting no change", "least_change_taken_as_resolved": "4%"}, "mean coordination number": {"bar": "missed, with an error in a change of 13% (15% among films), against a bar of 10% and 69% for predicting no change", "least_change_taken_as_resolved": "17%"}}, "failed": {"Tauc gap, between like materials": "an error in a change of 29%, against a bar of 9% and 24% for predicting no change"}}, "atoms_in_the_cell": {"Sb": 30, "Te": 70}, "density_g_per_cm3": 5.86, "youngs_modulus_gpa": null, "mean_coordination": 2.58, "mean_bond_length_angstrom": 2.886, "formation_energy_ev_per_atom": 0.021, "refractive_index": 4.906, "tauc_gap_ev": 0.696, "bulk_modulus_gpa": null, "shear_modulus_gpa": null, "hse06_gap_between_levels_at_gamma_ev": 0.483, "failures": ["It gave no response to a field. As VASP had left it, its gap in r²SCAN is under 0.25 eV, which is too narrow for a finite field."], "structure_from_the_learned_potential": {"cubic_cell_side_angstrom": 15.097, "positions_angstrom": {"Sb": [[7.153, 14.617, 2.847], [10.825, 6.42, 10.194], [12.532, 0.01, 5.408], [1.933, 8.446, 7.503], [11.467, 8.022, 14.46], [9.358, 5.144, 6.367], [8.08, 6.504, 13.322], [2.271, 11.225, 5.015], [6.812, 11.655, 7.926], [0.295, 8.733, 2.056], [7.792, 12.593, 11.817], [0.83, 12.538, 13.313], [14.399, 5.757, 9.479], [0.599, 1.717, 3.224], [9.964, 2.291, 1.858], [1.547, 3.347, 6.945], [4.603, 11.886, 1.434], [11.438, 3.7, 13.69], [7.003, 2.699, 4.852], [8.815, 7.158, 2.984], [5.862, 9.125, 4.694], [6.551, 0.568, 9.359], [0.387, 6.108, 14.316], [2.251, 3.733, 11.335], [3.569, 0.217, 14.426], [0.576, 11.978, 8.771], [13.105, 9.5, 11.04], [9.272, 12.057, 4.755], [10.605, 13.264, 8.643], [12.636, 0.317, 14.726]], "Te": [[6.522, 6.3, 10.633], [6.414, 0.268, 13.658], [12.544, 8.211, 8.462], [13.026, 6.15, 12.579], [1.621, 6.577, 10.873], [6.461, 8.648, 1.99], [9.333, 10.167, 0.237], [9.604, 5.669, 0.69], [0.559, 14.655, 0.073], [6.449, 9.636, 12.516], [9.796, 2.578, 5.045], [11.355, 5.756, 4.27], [0.62, 9.065, 14.343], [12.566, 0.31, 8.964], [14.767, 14.802, 7.157], [8.86, 10.873, 9.744], [1.538, 11.433, 2.197], [2.989, 3.404, 4.314], [6.06, 5.027, 14.669], [13.95, 2.803, 5.134], [12.355, 8.199, 4.992], [13.589, 6.31, 1.344], [3.665, 12.261, 13.551], [9.225, 14.903, 10.832], [12.857, 12.258, 10.29], [6.867, 2.204, 1.953], [3.185, 2.963, 0.187], [9.211, 4.311, 11.854], [8.48, 7.195, 8.731], [3.051, 0.681, 11.44], [7.215, 13.04, 0.526], [14.855, 10.371, 6.49], [2.621, 8.446, 4.717], [0.615, 14.393, 11.159], [13.096, 10.499, 13.95], [10.164, 14.692, 2.76], [3.65, 0.874, 8.321], [4.161, 6.254, 13.114], [4.014, 4.18, 8.351], [7.488, 3.377, 8.218], [4.516, 6.875, 7.564], [6.856, 5.534, 4.459], [1.597, 14.551, 4.797], [11.719, 4.308, 7.935], [10.096, 8.65, 11.976], [9.778, 1.274, 14.277], [12.975, 2.586, 1.265], [4.232, 0.454, 5.606], [8.082, 13.936, 6.695], [5.881, 2.207, 11.595], [13.486, 10.87, 2.361], [0.858, 9.925, 10.722], [3.975, 9.212, 13.681], [11.795, 12.158, 6.0], [13.073, 1.814, 12.328], [5.331, 11.88, 4.391], [0.798, 2.997, 13.809], [2.615, 6.22, 1.323], [4.022, 14.569, 2.141], [0.233, 5.889, 6.747], [0.126, 2.902, 9.7], [10.058, 2.291, 8.885], [10.632, 12.069, 13.791], [8.552, 9.585, 5.955], [5.463, 13.04, 10.187], [14.011, 14.289, 3.175], [5.16, 8.664, 9.894], [10.98, 9.571, 2.794], [3.363, 10.991, 8.049], [0.924, 5.08, 3.173]]}}, "structure_relaxed_by_dft": {"cubic_cell_side_angstrom": 15.278, "positions_angstrom": {"Sb": [[7.585, 14.697, 2.794], [10.882, 6.707, 9.987], [12.903, 15.21, 5.507], [2.201, 8.4, 7.503], [11.565, 8.049, 14.25], [9.375, 5.133, 6.709], [7.838, 7.015, 13.383], [2.324, 11.302, 5.01], [6.904, 12.037, 7.892], [0.225, 8.766, 1.957], [7.848, 12.623, 11.836], [0.859, 12.494, 13.384], [14.873, 5.517, 9.437], [0.107, 1.573, 2.568], [9.967, 2.457, 2.166], [1.466, 3.194, 6.275], [4.567, 11.952, 1.5], [11.442, 4.239, 13.583], [6.953, 2.684, 5.062], [8.765, 7.354, 3.406], [5.946, 9.439, 5.009], [6.634, 0.819, 9.549], [0.198, 6.237, 14.291], [2.365, 3.621, 11.632], [3.523, 0.068, 14.605], [0.854, 11.95, 8.817], [13.168, 9.863, 10.951], [9.49, 12.555, 4.842], [10.73, 13.456, 8.904], [12.403, 0.625, 14.581]], "Te": [[5.942, 6.135, 11.405], [6.443, 0.053, 13.816], [12.918, 8.14, 8.22], [13.314, 6.553, 12.374], [1.719, 6.411, 11.101], [6.418, 8.719, 2.348], [9.572, 10.123, 0.343], [9.29, 5.743, 1.16], [0.528, 14.664, 15.165], [6.575, 9.62, 13.508], [9.682, 2.291, 5.301], [11.393, 5.922, 4.713], [0.574, 9.141, 14.423], [12.306, 0.572, 8.613], [15.234, 14.901, 7.104], [8.784, 10.943, 9.695], [1.524, 11.464, 2.257], [3.17, 3.751, 4.149], [6.54, 5.524, 0.132], [14.296, 2.986, 4.768], [12.467, 8.362, 5.412], [13.693, 6.37, 1.237], [3.634, 12.244, 13.696], [9.6, 14.784, 11.267], [13.134, 12.629, 10.385], [7.041, 2.131, 2.027], [3.211, 2.76, 0.179], [9.391, 4.608, 11.65], [8.673, 7.356, 8.403], [3.079, 0.471, 11.626], [7.19, 13.064, 0.536], [15.209, 10.478, 6.5], [2.95, 8.465, 4.746], [0.69, 14.48, 11.293], [13.138, 10.504, 13.887], [10.421, 14.908, 2.372], [3.886, 1.194, 8.409], [4.021, 6.093, 13.812], [4.271, 4.178, 8.211], [7.047, 3.574, 8.238], [4.873, 7.159, 7.904], [6.939, 5.603, 4.902], [1.778, 14.604, 4.895], [11.808, 4.339, 8.269], [10.094, 8.931, 11.933], [9.808, 1.893, 14.469], [13.075, 2.602, 1.209], [4.373, 14.755, 6.249], [8.293, 14.321, 6.879], [6.05, 2.202, 11.927], [13.548, 10.852, 2.388], [0.771, 9.893, 10.75], [3.863, 8.961, 13.967], [12.057, 12.465, 6.026], [13.198, 2.345, 12.406], [5.435, 12.143, 4.345], [0.827, 2.922, 13.968], [2.713, 6.642, 1.277], [3.969, 14.652, 2.13], [0.426, 5.816, 6.719], [0.461, 2.803, 9.723], [10.305, 2.425, 9.628], [10.732, 12.167, 14.231], [8.782, 10.139, 6.068], [5.614, 13.352, 10.242], [14.336, 14.306, 3.11], [5.084, 8.568, 10.319], [10.957, 9.914, 2.873], [3.539, 10.88, 8.275], [1.022, 4.979, 2.695]]}}, "structure_as_vasp_had_left_it": {"cubic_cell_side_angstrom": 15.254, "positions_angstrom": {"Sb": [[7.364, 14.739, 2.842], [10.793, 6.677, 10.186], [12.878, 15.172, 5.495], [2.019, 8.433, 7.422], [11.638, 8.12, 14.476], [9.273, 5.115, 6.659], [7.942, 6.942, 13.573], [2.31, 11.308, 4.975], [6.953, 11.813, 7.96], [0.359, 8.704, 1.947], [7.883, 12.599, 11.889], [0.903, 12.472, 13.381], [14.727, 5.561, 9.495], [0.145, 1.648, 2.616], [9.906, 2.476, 2.142], [1.478, 3.277, 6.362], [4.592, 11.896, 1.504], [11.554, 4.169, 13.628], [6.81, 2.74, 5.051], [8.835, 7.412, 3.25], [5.895, 9.306, 4.94], [6.641, 0.727, 9.537], [0.34, 6.176, 14.314], [2.315, 3.563, 11.573], [3.539, 0.066, 14.567], [0.698, 11.943, 8.804], [13.113, 9.811, 10.976], [9.526, 12.345, 4.826], [10.692, 13.454, 8.886], [12.447, 0.552, 14.68]], "Te": [[6.476, 6.47, 10.966], [6.462, 0.042, 13.791], [12.557, 8.24, 8.226], [13.227, 6.477, 12.424], [1.709, 6.4, 11.064], [6.408, 8.766, 2.239], [9.68, 10.219, 0.397], [9.543, 6.063, 0.879], [0.556, 14.638, 15.162], [6.646, 9.607, 13.633], [9.565, 2.36, 5.377], [11.292, 5.88, 4.623], [0.614, 9.118, 14.373], [12.32, 0.602, 8.595], [15.243, 14.837, 7.067], [8.921, 10.907, 9.79], [1.541, 11.468, 2.205], [3.172, 3.827, 4.215], [6.162, 5.314, 15.048], [14.267, 2.959, 4.868], [12.504, 8.281, 5.324], [13.74, 6.331, 1.248], [3.689, 12.246, 13.734], [9.562, 14.818, 11.252], [13.07, 12.598, 10.424], [6.962, 2.175, 1.985], [3.29, 2.821, 0.098], [9.41, 4.535, 11.779], [8.439, 7.286, 8.694], [3.081, 0.463, 11.585], [7.194, 13.046, 0.589], [15.111, 10.386, 6.454], [2.863, 8.458, 4.678], [0.699, 14.404, 11.212], [13.228, 10.59, 13.871], [10.27, 14.929, 2.549], [3.883, 1.209, 8.398], [4.306, 6.11, 13.127], [4.243, 4.299, 8.282], [6.986, 3.556, 8.141], [4.796, 7.162, 7.761], [6.923, 5.623, 4.686], [1.786, 14.599, 4.83], [11.717, 4.428, 8.279], [10.069, 8.878, 12.164], [9.827, 1.792, 14.511], [13.046, 2.621, 1.271], [4.351, 14.748, 6.247], [8.232, 14.12, 6.843], [6.065, 2.185, 11.878], [13.66, 10.838, 2.417], [0.724, 9.818, 10.679], [3.937, 8.889, 13.803], [12.058, 12.411, 6.098], [13.209, 2.182, 12.436], [5.38, 12.049, 4.407], [0.837, 2.909, 13.972], [2.6, 6.43, 1.159], [4.006, 14.63, 2.145], [0.285, 5.87, 6.737], [0.305, 2.83, 9.71], [10.331, 2.402, 9.618], [10.804, 12.241, 14.18], [8.745, 9.948, 6.081], [5.64, 13.276, 10.254], [14.294, 14.321, 3.07], [5.005, 8.783, 10.04], [11.056, 9.861, 2.993], [3.433, 10.934, 8.223], [0.923, 4.985, 2.823]]}}, "notes_on_the_results": {"why_null": "Values of youngs_modulus_gpa, bulk_modulus_gpa and shear_modulus_gpa that aren't known to be sound are left out."}, "run_times": ["melt and quench on a learned NEP in LAMMPS, and an anneal on PET-MAD-S 1.6, 6 runs (100 atoms): 824 to 1,318 s each on 4 vCPUs (AMD EPYC).", "r²SCAN+rVV10 relaxation in our DFT code, 6 runs (100 atoms): 191 to 348 s each on 8 vCPUs (AMD EPYC, Intel Xeon).", "r²SCAN optical spectrum and HSE06 levels in our DFT code, 6 runs (100 atoms): 181 to 513 s each on 16 vCPUs (AMD EPYC, Intel Xeon)."]}